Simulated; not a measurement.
{"molecule": "MgCl(SH)", "what": "The cross section and rate for the ionisation of chloro(sulfanyl)magnesium by electrons, with its polarisability, in the gas", "formula": "HClMgS", "ligands": {"SH": "sulfanyl"}, "about": "Each species is calculated as one molecule in vacuum, in its lowest form found. Molecules are chosen to fill series, and some have never been made.", "series": ["The ions of MCl(SH), in the gas", "The ions of Mg(SH)X, in the gas", "The ions of MgClX, in the gas", "The ions of MgCl₂₋ₙ(SH)ₙ, in the gas"], "method": {"structure": "The lowest form found of the neutral, a singlet, from starts that the learned potential OrbMol-v2 proposed. It was relaxed in ωB97X-D3(BJ), in PySCF.", "cross_section": "The binary-encounter-Bethe (BEB) model of Kim and Rudd (Phys. Rev. A 50, 3954), a formula with no fitted constant, on the binding and kinetic energies of Hartree–Fock orbitals from PySCF 2.15.1. Those are in def2-TZVP. The level with the largest share (96%) of the orbital that ωB97X-D3(BJ)'s ion lacks is moved to ωB97M-V's vertical ionisation energy, as is any that lies above that, and the others keep Hartree–Fock's energies, which are often too deep. The rates depend strongly on those levels, so they're rougher than the peak. It's the total over all the ions that a collision gives, but leaves out excitation followed by autoionisation. Orbitals of like energies are listed together. Atoms beyond Ne have that basis uncontracted, and SBKJC core potentials, after Huo and Kim (Chem. Phys. Lett. 319, 576). Ionisation from those cores is left out.", "on_G₀W₀'s_levels": "The same sum, on ωB97X-D3(BJ)'s orbitals in that basis, with their binding energies from PySCF's G₀W₀ (density-fitted, by analytic continuation), and with no level moved. Each estimates a band of the photoelectron spectrum, without spin–orbit coupling, though beyond about 20 eV a real band often breaks up into satellites. Levels that DFT puts deeper than 40 eV only keep DFT's energies, and are marked so. A level's make-up is Löwdin's, in the free atoms' orbitals.", "dipole_and_polarisability": "ωB97M-V without its VV10 term, in PySCF, with all electrons in x2c-TZVPPall and diffuse functions. The polarisability is the electronic part alone, from the dipole in small static fields."}, "checks_against_measurements": ["On 13 measured peak cross sections of main-group molecules (etchants, CO2 and halides of Si, Ga, Ge and Sn), BEB on Hartree–Fock's levels is off by a mean of 1.54 Å² (20.6%), and it misses the limits that were set beforehand (20% in values, 50% in their differences, and 85% of those with the right sign). Its mean signed error is -9.8%, and its largest is 3.71 Å². Its differences between related molecules are 38% off, and 10 of the 11 that are clearly not zero have the right sign. On those 13, BEB on G₀W₀'s levels is off by 22.7%, and misses the limits too. On 7 more (alcohols, oxides of nitrogen and C2H2), which are too few to judge, the two are off by 12.5% and 20.6%, or 16.1% and 19.5% with a rough value for SiMe4.", "The rates, and the cross sections away from the peak, aren't checked.", "On 240 measured photoelectron bands up to 20 eV, of 50 small closed-shell molecules with no metal (matched in order), G₀W₀ is off by a mean of 0.24 eV (1.6%) and at most 1.0 eV, which passes the limit of 3% that was set beforehand. On 58 measured first bands of closed shells, many with heavy atoms, G₀W₀ is off by a mean of 0.15 eV (1.3%) and at most 0.5 eV, which passes the limit of 3% that was set beforehand. Radicals' aren't checked.", "On 16 measured polarisabilities (of hydrides, halides, three metallocenes and OsO4), ωB97M-V is off by a mean of 0.31 Å³ (3.6%), which passes the limit of 6% that was set beforehand, as do its trends. It had no case like this one, so this counts as unchecked."], "vertical_ionisation_energy_eV": {"ωB97M-V": 9.9, "PBE0-D3(BJ)": 9.79, "r²SCAN-D4": 9.66, "B2GP-PLYP-D3(BJ)": 9.82, "CCSD(T)": 9.91}, "Hartree–Fock_orbitals_[binding_eV,kinetic_eV,electrons]": [[10.1, 16.6, 2, "moved to the ionisation energy"], [11.2, 16.9, 2], [12.2, 21.6, 4], [13.4, 20.6, 2], [14.5, 17.7, 2], [25.4, 11.6, 2], [28.4, 14.3, 2]], "BEB_cross_section_Å²": {"10 eV": 0.0189, "12 eV": 0.508, "15 eV": 2.18, "20 eV": 4.86, "30 eV": 7.87, "50 eV": 9.81, "70 eV": 9.86, "100 eV": 9.16, "200 eV": 6.79, "500 eV": 3.77, "1000 eV": 2.23}, "its_peak": {"eV": 60, "Å²": 9.94}, "BEB_rate_coefficient_for_Maxwellian_electrons_m³_per_s": {"kT = 2 eV": {"value": 3.3e-16, "with_the_methods'_highest_and_lowest_ionisation_energies": [3.3e-16, 3.6e-16]}, "kT = 3 eV": {"value": 2.7e-15, "with_the_methods'_highest_and_lowest_ionisation_energies": [2.7e-15, 2.9e-15]}, "kT = 5 eV": {"value": 1.7e-14, "with_the_methods'_highest_and_lowest_ionisation_energies": [1.7e-14, 1.8e-14]}, "kT = 10 eV": {"value": 8.1e-14, "with_the_methods'_highest_and_lowest_ionisation_energies": [8.1e-14, 8.3e-14]}}, "on_G₀W₀'s_levels": {"G₀W₀_levels_[binding_eV,kinetic_eV,electrons,make-up]": [[9.9, 16.8, 2, "98% S 3p"], [11.0, 17.3, 2, "84% S 3p"], [11.7, 21.7, 4, "98% Cl 3p"], [12.9, 20.3, 2, "83% Cl 3p"], [14.0, 17.8, 2, "59% S 3p, 25% H 1s"], [22.0, 11.7, 2, "75% S 3s"], [24.2, 14.4, 2, "95% Cl 3s"]], "BEB_cross_section_Å²": {"10 eV": 0.0105, "12 eV": 0.597, "15 eV": 2.47, "20 eV": 5.26, "30 eV": 8.52, "50 eV": 10.5, "70 eV": 10.5, "100 eV": 9.74, "200 eV": 7.18, "500 eV": 3.97, "1000 eV": 2.35}, "its_peak": {"eV": 59, "Å²": 10.6}, "BEB_rate_coefficient_for_Maxwellian_electrons_m³_per_s": {"kT = 2 eV": 3.7e-16, "kT = 3 eV": 3e-15, "kT = 5 eV": 1.9e-14, "kT = 10 eV": 8.8e-14}, "agreement": "Its first level, at 9.94 eV, is within 1% of ωB97M-V's vertical ionisation energy. Its peak is 7% above that on Hartree–Fock's levels, and its rate at kT = 3 eV is 11% above theirs."}, "in_ωB97M-V": {"dipole_moment_D": 0.84, "mean_polarisability_Å³": 9.0}, "atoms_in_ωB97X-D3(BJ)_Å": "Mg 0.000 0.000 0.000; Cl 0.980 -1.827 -0.657; S -1.030 1.907 0.667; H -0.566 1.803 1.921", "run_times": ["ωB97X-D3(BJ) relaxations of a neutral species, with its vibrations, and its single points in four functionals and with spin–orbit coupling, and its ions at that structure, its Hartree–Fock orbitals and its dipole in small fields, in PySCF (4 atoms): 109 s on 4 vCPUs (AMD EPYC).", "ωB97X-D3(BJ) single points of a neutral and its cation, with the neutral's Hartree–Fock orbitals and G0W0 levels, in PySCF (4 atoms): 22 s on 4 vCPUs (AMD EPYC)."]}